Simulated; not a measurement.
{"formula": "CaAgTeF", "space_group": "P4/nmm", "property": "Raman spectrum", "method": {"name": "harmonic modes at Γ, from force constants, Born charges and Raman tensors by perturbation theory in r²SCAN, with Placzek's formula for a powder's areas at 532 nm and 300 K, off resonance", "program": "The DFT code, with our own scripts for the modes, their symmetries and their areas", "known_error": "In our tests on 40 insulators, half of 110 measured Raman lines were met within 1.4%, and nine in ten within 7%; the line of largest area was the one that is measured strongest in 8 of 10 crystals (whose spectra we took from memory), and no efficiency was set against a measured one."}, "notes": ["Strongest means of largest area. Widths aren't calculated, and a narrow line may stand taller.", "Only a few kinds of bond are examined in naming a mode's motion, so it may also stretch others.", "The values leave out spin–orbit coupling.", "The remaining notes are on the crystal's structure and ground state.", "r²SCAN puts Cu's and Ag's filled d levels too high, so such a compound's gap is typically 0.6 to 1.1 eV too narrow, and can close.", "With spin–orbit coupling a gap in r²SCAN is usually too narrow, so it needn't be nearer the real one than the gap without."], "caution": "Some of these results are doubtful; see the notes after them.", "values": {"lines_allowed_by_symmetry": 8, "strongest_line_cm-1": 213, "strongest_line_percent_of_area": 25, "strongest_line_efficiency_1e-9_per_cm_per_sr": 350, "total_efficiency_1e-9_per_cm_per_sr": 1400, "lines": [{"frequency_cm-1": 71, "symmetry": "Eg", "area_percent_of_strongest": 59, "kinetic_energy_and_motion": "Te 77%, Ag 20%"}, {"frequency_cm-1": 72, "symmetry": "B1g", "area_percent_of_strongest": 83, "kinetic_energy_and_motion": "Ag 100%"}, {"frequency_cm-1": 115, "symmetry": "Eg", "area_percent_of_strongest": 6, "kinetic_energy_and_motion": "Ag 80%, Te 19%"}, {"frequency_cm-1": 128, "symmetry": "A1g", "area_percent_of_strongest": 63, "kinetic_energy_and_motion": "Te 97%"}, {"frequency_cm-1": 163, "symmetry": "Eg", "area_percent_of_strongest": 3, "kinetic_energy_and_motion": "Ca 95%"}, {"frequency_cm-1": 213, "symmetry": "A1g", "area_percent_of_strongest": 100, "kinetic_energy_and_motion": "Ca 97%"}, {"frequency_cm-1": 225, "symmetry": "B1g", "area_percent_of_strongest": 82, "kinetic_energy_and_motion": "F 100%; stretches Ca–F"}, {"frequency_cm-1": 269, "symmetry": "Eg", "area_percent_of_strongest": 3, "kinetic_energy_and_motion": "F 99%; stretches Ca–F"}], "optical_modes_by_where_symmetry_allows_them": {"Raman": "2A1g + 2B1g + 4Eg", "infrared": "3A2u + 3Eu"}, "mean_electronic_permittivity": 6.09}, "structure": {"origin_choice": 2, "cell": {"a": 4.147, "c": 9.682}, "sites": [["Ag", "2a", 0.75, 0.25, 0], ["Ca", "2c", 0.25, 0.25, 0.375], ["Te", "2c", 0.25, 0.25, 0.79], ["F", "2b", 0.75, 0.25, 0.5]], "relaxed_in": "r²SCAN", "starting_structure": "a calculated one from the Alexandria database"}, "ground_state": {"method": "r²SCAN", "program": "dft", "energy_above_hull_meV_per_atom": 38, "magnetic_order": "none"}, "notes_on_the_results": {"notes": ["The line at 72 cm⁻¹ is 83% as strong as the strongest, so a small error could make them change places.", "In the vibration at 213 cm⁻¹, with the largest move of an atom taken as 0.1 Å, the first-order changes of length include +0.05 Å for Ca–F (2.40 Å long) and −0.05 Å for Ca–Te (3.34 Å long).", "With a least direct gap of only 1.84 eV in r²SCAN, the Raman strengths are rough, and in our test a gap of 1.2 eV gave ZnO the wrong strongest line. They grow fast as a gap narrows, so any error in the gap shows in them, and a laser of 2.33 eV that is near the real gap, or above it, gives other strengths, by resonance.", "A separate calculation of its harmonic spectrum, by frozen waves, found no imaginary mode at its own wavevectors."]}, "run_times": {"this_property": ["r²SCAN DFPT Γ-point phonons, permittivity and Born charges with their ground state (8 atoms, 100 k-points, further k-points of its own for the field's response): 35 s on 16 vCPUs (Intel Xeon).", "r²SCAN DFPT Raman tensors and χ⁽²⁾ with their ground state (8 atoms, 108 k-points, 1,014-point k-mesh for the density and further k-points of its own for the field's response): 3.4 min on 16 vCPUs (Intel Xeon).", "Together these used 63 vCPU-minutes."]}}